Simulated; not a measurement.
{"film": "amorphous InGaZnO₄", "defect": "an oxygen vacancy", "series": "Oxygen vacancies in amorphous InGaZnO₄, from site to site", "method": "Plane-wave PAW DFT in our DFT code, at the one k-point (¼, ¼, ¼) and at the film's own fixed lattice. r²SCAN found the structures, with the middle of a smooth cutoff at 330 eV in the searches and then at 540 eV. HSE06, DD-PBE0 and HISS are single points at those structures, at 510 eV. DD-PBE0 has 1/ε∞ = 0.276 of exact exchange, by the film's calculated ε∞, and HISS is a double range-separated hybrid. An even number of electrons was relaxed without spin, and then tested for a lower magnetic state in r²SCAN, but in the hybrids only at saddles with a narrow gap. \"HSE06, relaxed\" is no single point, but has each structure converged again in HSE06. At each charge DFT relaxed starting structures about the site, and for a full shell that stayed there a learned potential proposed more. The lowest form at the site was taken, which needn't be the lowest in the cell. Where hops were searched, it then settled, step by step, into any lower minimum that it reaches with its electrons kept, either over less than 0.2 eV or, if that minimum is no hop away, by a way no higher than its lowest hop. Values are for the settled form unless they say otherwise. A vacancy lies at that O site of the perfect film which is left over when all O are matched to those by the least movement, so it can move while trapped electrons stay on some of the same metals. An ionised one often settles at another site, and its main level then includes that move. Annealing, which wasn't done, would let an ionised one find lower sites and the glass close up further about it, and so raise its levels. A formation energy has the Fermi level at the conduction edge, counts O from ½O₂ and H from ½H₂ at rest, and has Kumagai and Oba's correction for a charge's images. A level (q/q′) is the Fermi level at which those charges tie. Levels are counted from the same method's conduction edge in the perfect cell, with its atoms at rest, so a negative one is in the gap and a positive one in the band. That edge is at Γ, from a 2×2×2 mesh. Electrons that spread over more than a quarter of the atoms are the band's, and give no value. Atoms' shares and charges, lengths and harmonic wavenumbers are r²SCAN's. A free energy adds the ideal gas and three modes for each atom that comes or goes, and no other change in the film's vibrations or edges. To see whether the glass itself had relaxed, each full shell's form was undone, with any missing O put back in the best of up to 25 holes. A form one hop away wasn't, and may include such a gain. It's the end of one of the lowest few hops, and others may end lower. In, Ga and Zn count as bonded to O within 2.65, 2.35 and 2.5 Å, and to H within 2.45, 2.2 and 2.25. A bond to O is broken or made if it passes that by 0.15 Å on both sides. Coordinates are in Å from the O, the vacant site, the H or the middle of two H.", "film's_making": "The film is modelled by 8 cubic, periodic and stoichiometric cells of 168 atoms, with no surface and no hydrogen of their own. A learned potential cooled each from a melt, at 10 K/ps from 1,900 to 700 K, at no pressure. r²SCAN relaxed the cells to zero pressure, though a cube keeps a shear stress of about 1 GPa, and aged them: it put a vacancy (neutral, and +2) or a proton at each O, or a hydride beside each metal atom, relaxed, undid that and relaxed again, and kept any form that was over 0.04 eV lower with no O–O or metal–metal bond. A wider search can still find lower ones. A sputtered or ALD film isn't made so, and its structure may differ.", "known_errors": "At 34 sites r²SCAN's search was repeated with twice the effort and another seed. Of their 60 forms, 49 kept their energy within 0.05 eV. Seven came out lower, by up to 0.4 eV (about 30% of r²SCAN's gap), and four higher, by up to 0.75. Forms in five compositions were relaxed again in cells eight times as large, in r²SCAN at the lower cutoff and with no new search. Some bare vacancies then gave their electrons to the band, and fell by 0.4 to 1.5 eV (30% of r²SCAN's gap or more), so the small cell can hold forms that a film wouldn't. They were all three neutral ones whose filled level lay within 0.3 eV of the conduction edge, three of 13 from there to 0.7, and seven of nine at +1 within 0.6, but none of 13 deeper forms. With electrons kept at the defect, 39 levels moved by 0.05 eV (root mean square; 4% of that gap), and 81 formation energies by 0.06, but 20 others, in which more than five atoms move over 0.5 Å, by 0.18 (15%). At the same structures, 16 r²SCAN levels differed in VASP by 0.04 eV, and 40 formation energies by 0.07 (root mean squares; 3 and 5% of the gap). From each method's conduction edge, 29 levels lay on average 0.57 eV higher in r²SCAN than in the RPA with G₀W₀'s edge, and 0.40 higher in HSE06 (19 and 14% of G₀W₀'s gap). DD-PBE0's and HISS's differed from the RPA's by 2 and 5% of it (root mean squares), though their gaps are 17% wider. Where the ionised vacancy barely stays at its site, how far it settles depends on the search. ", "lab_check": "We found no measured thermodynamic level or formation energy of this defect in an amorphous film, so those and their trends with composition are unchecked. In crystalline ZnO, each method makes the vacancy deep, with no stable +1 charge, as is observed. Its filled level's depth there was 32% (1.0 eV) less than its absorption peak's energy in HSE06, which misses our bar of 0.8 eV, and 9 to 11% less in DD-PBE0 and HISS. With no bar set, 53 neutral vacancies' filled levels in amorphous InGaZnO₄ were compared with the mean optical depths of states in two sorts of transistor, which were put down to vacancies only by comparison with DFT. On average HSE06's were 17 and 31% too shallow, DD-PBE0's 36 and 13% too deep, and HISS's within 15%. HSE06's gap of amorphous InGaZnO₄ is 21% under measured ones, and DD-PBE0's and HISS's are 8 to 9% over.", "cell": {"atoms": "In24 Ga24 Zn24 O96", "side_Å": 12.92, "film's_density_g/cm³": 5.84}, "site": "cell 8, site 101 (InGaZn), an O that was chosen at random, apart from its cell's others, but its defect then led to a lower form of the cell, in which it needn't be a typical one", "that_O_in_the_perfect_film": {"its_metals_(and_how_many_O_each_has)": "Ga at 1.84 Å (4 O), Zn at 1.98 Å (4 O), In at 2.09 Å (6 O)", "Bader_charge_e": -1.29, "electron's_potential_energy_over_the_mean_at_O_eV": 0.34, "atoms_within_3.5_Å_xyz": "O 0.00 0.00 0.00; Ga 0.16 -1.52 -1.03; Zn 1.58 1.14 0.36; In -2.02 0.38 0.41; O -1.54 -1.38 1.70; O 2.26 0.95 -1.46; O 0.19 -0.90 -2.71; Zn 0.25 -2.32 1.70; O 1.18 -2.72 0.04; O -1.55 1.21 2.40; O 0.85 2.76 1.24; O -1.22 -2.81 -1.04; O -2.60 2.06 -0.76; O 0.85 -1.18 3.14; Ga -0.81 -0.25 3.36"}, "cell's_gap_eV": {"r²SCAN": 1.3, "HSE06": 2.44, "DD-PBE0": 3.39, "HISS": 3.37, "HSE06, relaxed": 2.5}, "calculated_static_permittivity_in_the_correction": 13.1, "charges": [{"charge": "+2", "starting_structures": "27, of which 4 went to another place or bonding", "film's_change": {"furthest_move": "O by 1.57 Å", "move_over_0.5_Å": "11 O, 1 In, 2 Zn and 4 Ga", "bonds_broken": "5 In–O, 3 Ga–O and 5 Zn–O", "bonds_made": "3 In–O, 3 Ga–O and 2 Zn–O"}, "atoms_within_3.5_Å_xyz": "O -0.03 -0.42 -1.50; In -2.05 -0.33 -0.73; O -1.58 -1.35 1.09; Ga 1.07 -1.84 -1.16; Zn 2.13 1.62 0.35; Zn 0.12 -2.10 1.79; O 2.42 0.81 -1.35; O 1.36 -2.70 0.44; O -2.55 1.70 -0.99; In 1.04 0.79 -2.95; O 0.93 2.91 1.08; O -1.28 1.32 2.81", "formation_energy_eV": {"r²SCAN": 2.17, "HSE06": 2.24, "DD-PBE0": 3.05, "HISS": 2.92, "HSE06, relaxed": 2.28}, "of_which_the_images'_correction_in_r²SCAN_eV": 0.38, "a_lower_form_one_hop_away": {"hop": "the vacancy moves", "barrier_in_r²SCAN_eV": 0.57, "formation_energy_eV": {"r²SCAN": 1.72, "HSE06": 1.93, "DD-PBE0": 2.77, "HISS": 2.86, "HSE06, relaxed": 2.01}}}, {"charge": "+1", "starting_structures": "6, of which 4 gave electrons to the conduction band", "trapped_electrons": {"of_the_highest_filled_level": "In with 5 O has 20% (and gains 0.34 e), Ga with 3 O has 19% (and gains 0.33 e)", "closest_of_those_metals": "In–Ga at 2.98 Å, against 3.23 in the perfect film"}, "film's_change": {"furthest_move": "Zn by 0.71 Å", "move_over_0.5_Å": "1 Zn"}, "trapped_electrons'_Kohn–Sham_level_eV": {"r²SCAN": -0.66, "HSE06": -1.23, "DD-PBE0": -2.09, "HISS": -1.81, "HSE06, relaxed": -1.28}, "formation_energy_eV": {"r²SCAN": 3.78, "HSE06": 3.86, "DD-PBE0": 4.31, "HISS": 4.59, "HSE06, relaxed": 3.91}, "of_which_the_images'_correction_in_r²SCAN_eV": 0.09}, {"charge": "0", "starting_structures": "34, of which 7 gave electrons to the conduction band", "trapped_electrons": {"of_the_highest_filled_level": "In with 3 O has 21% (and gains 0.75 e), Ga with 3 O has 14% (and gains 0.42 e)", "closest_of_those_metals": "In–Ga at 2.62 Å, against 3.23 in the perfect film"}, "film's_change": {"furthest_move": "O by 1.10 Å", "move_over_0.5_Å": "3 O, 1 In, 2 Zn and 1 Ga", "bonds_broken": "2 In–O and 1 Ga–O", "bonds_made": "2 In–O"}, "atoms_within_3.5_Å_xyz": "In -1.28 0.89 0.26; Ga -0.43 -1.34 -0.82; O 0.97 -2.42 -0.13; O 0.36 2.42 0.93; Zn 2.10 1.58 0.36; O -0.12 -0.78 -2.56; O -1.14 -1.72 1.89; O 2.23 0.96 -1.43; O -1.52 1.05 2.39; Zn 0.80 -2.38 1.77; O -1.52 -2.87 -0.94; Ga -0.70 -0.43 3.34; In 1.08 0.77 -3.19", "trapped_electrons'_Kohn–Sham_level_eV": {"r²SCAN": -0.95, "HSE06": -1.65, "DD-PBE0": -2.52, "HISS": -2.25, "HSE06, relaxed": -1.68}, "formation_energy_eV": {"r²SCAN": 3.15, "HSE06": 2.85, "DD-PBE0": 2.87, "HISS": 3.06, "HSE06, relaxed": 2.87}}], "level_(+2/0)_from_the_conduction_edge_eV": {"r²SCAN": 0.49, "HSE06": 0.3, "DD-PBE0": -0.09, "HISS": 0.07, "HSE06, relaxed": 0.29}, "that_level_with_the_lower_forms_one_hop_away_eV": {"r²SCAN": 0.71, "HSE06": 0.46, "DD-PBE0": 0.05, "HISS": 0.1, "HSE06, relaxed": 0.43}, "stable_charge_at_the_conduction_edge,_before_any_hop": {"r²SCAN": "+2", "HSE06": "+2", "DD-PBE0": "0", "HISS": "+2", "HSE06, relaxed": "+2"}, "those_methods_agree_on_it": false, "levels_with_every_charge_at_the_chosen_site_eV": {"(+2/+1)": {"r²SCAN": 1.61, "HSE06": 1.62, "DD-PBE0": 1.26, "HISS": 1.67, "HSE06, relaxed": 1.63}, "(+1/0)": {"r²SCAN": -0.63, "HSE06": -1.02, "DD-PBE0": -1.45, "HISS": -1.54, "HSE06, relaxed": -1.04}}, "correlation_energy_U_there,_the_second_electron's_level_less_the_first's_eV": {"r²SCAN": -2.25, "HSE06": -2.64, "DD-PBE0": -2.71, "HISS": -3.2, "HSE06, relaxed": -2.67}, "notes": ["Adding this defect and undoing it lowered the cell by 0.14 eV in r²SCAN, so the search began again from the lower cell, in which the chosen O may have moved, and all values are counted from that.", "In DD-PBE0, the other charge is the stable one after that hop."], "note_on_the_runs": "A run of rough relaxations has up to four, with the time of all and the steps of the longest.", "run_times": ["rough r²SCAN relaxations of a search, in our DFT code, 84 runs (167 to 168 atoms): 44 to 852 s each on 8 vCPUs (AMD EPYC, Intel Xeon).", "relaxations with a learned potential, and not DFT, 4 runs (167 atoms): 3 to 6 s each on one shared H100.", "r²SCAN relaxation and single point, in our DFT code, 6 runs (167 to 168 atoms): 195 to 360 s each on 8 vCPUs (AMD EPYC).", "single points in HSE06, DD-PBE0, HISS, with the search for lower states, in our DFT code, 3 runs (167 to 168 atoms): 38 to 54 s each on one H200.", "HSE06 relaxation and single point, in our DFT code, 3 runs (167 to 168 atoms): 20 to 29 s each on one H200.", "rough r²SCAN relaxations of a search, in our DFT code, 4 runs (167 atoms): 388 to 885 s each on 4 vCPUs (Intel Xeon).", "single points in HSE06, DD-PBE0, HISS, with the search for lower states, in our DFT code (167 atoms): 154 s on one H100.", "HSE06 relaxation and single point, in our DFT code (167 atoms): 77 s on one H100.", "the molecule O₂ in each method, in our DFT code (2 atoms): 231 s on 8 vCPUs (AMD EPYC).", "r²SCAN force constants by finite differences, in our DFT code (168 atoms): 271 s on 8 vCPUs (AMD EPYC).", "single points in r²SCAN, HSE06, DD-PBE0, HISS, with the search for lower states, in our DFT code (168 atoms): 133 s on one H200.", "single points in HSE06, with the search for lower states, in our DFT code (168 atoms): 44 s on one H200.", "r²SCAN relaxation and single point, in our DFT code (168 atoms): 18 s on one H100."]}